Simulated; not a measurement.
{"formula": "Sc6InGa2", "space_group": "Immm", "property": "Bader charges", "method": {"name": "r²SCAN, with Bader's analysis of the density", "program": "our DFT code", "known_error": "In our tests on over 100 crystals, our DFT code's and VASP's mean charges of an element differed by 0.01 e in the median, and by about 0.3 e at most, in perchlorates, where our DFT code's match a calculation with all the electrons."}, "notes": ["Sites are numbered by element in the order of the structure's list, and are given only where an element's atoms differ by 0.05 e or more.", "A Bader charge is not an oxidation state: in a salt it's usually smaller, and in an alloy it also counts how the atoms share the space.", "Our own script averages the atoms' charges, and gives any maximum of the density on a bond between two like atoms of a non-metal or metalloid to those atoms.", "Electrons between the atoms, as in an electride, count as an atom's unless the density has a maximum there."], "values": {"mean_charges_e": {"Sc": 1.14, "In": -2.46, "Ga": -2.18}, "charges_of_unlike_sites_e": {"Sc1": 1.18, "Sc2": 0.9, "Sc3": 1.33, "In1": -2.15, "In2": -2.77, "Ga1": -2.15, "Ga2": -2.22}, "mean_basin_volumes_Å3": {"Sc": 16.2, "In": 42.3, "Ga": 30.1}}, "structure": {"cell": {"a": 8.926, "b": 8.981, "c": 9.969}, "sites": [["Sc", "8l", 0, 0.2969, 0.319], ["Sc", "8m", 0.2028, 0, 0.2424], ["Sc", "8n", 0.1858, 0.2796, 0], ["In", "2a", 0, 0, 0], ["In", "2c", 0.5, 0.5, 0], ["Ga", "4e", 0.3484, 0, 0], ["Ga", "4j", 0.5, 0, 0.3764]], "relaxed_in": "r²SCAN", "starting_structure": "a calculated one from the Alexandria database"}, "ground_state": {"method": "r²SCAN", "program": "our DFT code", "energy_above_hull_meV_per_atom": 24, "magnetic_order": "none"}, "run_times": {"this_property": ["Our DFT code, r²SCAN single point with Bader charges (18 atoms, 6×6×6 k-mesh): 21 s on 16 vCPUs (AMD EPYC)."]}}